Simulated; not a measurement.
{"formula": "Y6RuI10", "space_group": "P-1", "property": "electric field gradients and quadrupole couplings", "method": {"name": "r²SCAN+rVV10", "program": "dft", "known_error": "In our tests on 74 crystals, 83 quadrupole couplings of various elements lay typically 10% from the measured ones, and within 25% four times in five, though small ones can be far off."}, "notes": ["The gradients are for atoms at rest. Vzz is the tensor's principal value of largest size. A coupling is the size of eQVzz/h, for the isotope's tabulated quadrupole moment Q (Stone, IAEA, INDC(NDS)-0833, 2021). A site's number counts its element's sites in the structure's order.", "Spin–orbit coupling is left out, which can move the gradients at and beside I. In our tests it moved some heavy elements' by next to nothing, and Bi's in Bi₂Se₃ by over half."], "caution": "The crystal's structure or ground state is in some doubt; see the notes after the results.", "structure": {"cell": {"a": 7.628, "b": 9.461, "c": 9.669, "alpha": 107.82, "beta": 97.28, "gamma": 104.98}, "sites": [["Y", "2i", 0.0284, 0.7283, 0.9204], ["Y", "2i", 0.1155, 0.0411, 0.7505], ["Y", "2i", 0.3635, 0.1328, 0.1723], ["Ru", "1a", 0, 0, 0], ["I", "2i", 0.0882, 0.3725, 0.8186], ["I", "2i", 0.2043, 0.7303, 0.6443], ["I", "2i", 0.2721, 0.0919, 0.4682], ["I", "2i", 0.3585, 0.4624, 0.2774], ["I", "2i", 0.4475, 0.8102, 0.0917]], "relaxed_in": "r²SCAN+rVV10", "starting_structure": "a calculated one from the Materials Project"}, "values": {"sites": {"Y1": {"Vzz_1e21_V_per_m2": 2.2, "asymmetry": 0.41}, "Y2": {"Vzz_1e21_V_per_m2": -7.48, "asymmetry": 0.26}, "Y3": {"Vzz_1e21_V_per_m2": -8.18, "asymmetry": 0.33}, "Ru": {"Vzz_1e21_V_per_m2": 40.1, "asymmetry": 0.04, "isotope": "101Ru", "quadrupole_coupling_size_MHz": 446, "highest_NQR_line_MHz": 134}, "I1": {"Vzz_1e21_V_per_m2": -18.1, "asymmetry": 0.77, "Vzz_axis": "at 89° to its shortest bond (to Y)", "isotope": "127I", "quadrupole_coupling_size_MHz": 302, "highest_NQR_line_MHz": 83.0}, "I2": {"Vzz_1e21_V_per_m2": 4.9, "asymmetry": 0.76, "Vzz_axis": "at 54° to its shortest bond (to Y)", "isotope": "127I", "quadrupole_coupling_size_MHz": 81.6, "highest_NQR_line_MHz": 22.5}, "I3": {"Vzz_1e21_V_per_m2": -19.1, "asymmetry": 0.79, "Vzz_axis": "at 88° to its shortest bond (to Y)", "isotope": "127I", "quadrupole_coupling_size_MHz": 317, "highest_NQR_line_MHz": 86.7}, "I4": {"Vzz_1e21_V_per_m2": -11.8, "asymmetry": 0.65, "Vzz_axis": "at 88° to its shortest bond (to Y)", "isotope": "127I", "quadrupole_coupling_size_MHz": 196, "highest_NQR_line_MHz": 55.0}, "I5": {"Vzz_1e21_V_per_m2": 9.36, "asymmetry": 0.12, "Vzz_axis": "towards a neighbouring Y", "isotope": "127I", "quadrupole_coupling_size_MHz": 156, "highest_NQR_line_MHz": 46.6}}}, "ground_state": {"method": "r²SCAN+rVV10", "program": "dft", "energy_above_hull_meV_per_atom": 0, "magnetic_order": "none"}, "notes_on_the_results": {"notes": ["By Löwdin's projections, I1's p orbital along the axis of Vzz holds 1.88 electrons, and the two across it 1.74 each on average; I3's p orbital along the axis of Vzz holds 1.87 electrons, and the two across it 1.74 each on average; I4's p orbital along the axis of Vzz holds 1.85 electrons, and the two across it 1.75 each on average. These counts move charge from anions to cations, so they compare only between sites with like neighbours, and to about 0.03 electron. In our tests an imbalance of under 0.2 electron followed the gradient poorly.", "The remaining notes are on the crystal's structure and ground state.", "In r²SCAN+rVV10, a gap as narrow as this crystal's is often half the real one, or less."]}, "run_times": {"this_property": ["r²SCAN+rVV10 single point with electric field gradients (17 atoms, 80 k-points): 31 s on 16 vCPUs (AMD EPYC).", "r²SCAN+rVV10 single point (17 atoms, 80 k-points): 44 s on 16 vCPUs (AMD EPYC).", "Together these used 20 vCPU-minutes."]}}